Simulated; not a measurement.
{"formula": "Y7Ir2Bi2", "space_group": "Imm2", "property": "relaxed structure and formation energy", "method": {"name": "r²SCAN", "program": "our DFT code", "known_error": "On alloys and other crystals with few anions or none in our tests, it missed measured formation enthalpies by 0.05 eV per atom and volumes by 1.5% on average. Its competing phases and elements may have used any of our builds. Put on one zero, their energies agreed within 0.13 meV per atom in nine of ten, but about one magnetic run in fifty ended in another state."}, "notes": ["A learned potential took the relaxation's first steps, and DFT finished it. No distortion of lower symmetry was looked for, except any that an order of spins or orbitals brings, so the crystal may be unstable against one.", "The values with spin–orbit coupling rest on a further run, with no atom moved and the spins started along c. All the others leave it out. In our tests on six compounds, our DFT code and VASP differed by 0.01 eV per atom on average in the coupling's effect on the formation energy.", "The hull is built from a list of measured and predicted phases of these elements, in the same method. Most of those were relaxed by a learned potential and then loosely by DFT, which in a few left the potential's cell as it was.", "In our tests the cohesive energies of 22 transition metals missed by 0.4 eV per atom on average, and a compound carries its elements' errors in proportion.", "Without spin–orbit coupling, which lowers free atoms of Tl, Pb, Bi and Po, the cohesive energy is too high.", "The states at the Fermi level are averaged over about 0.1 eV.", "A label such as Y1 counts that element's sites, in the structure's order.", "The formation energy is relative to hcp Y (ferromagnetic in r²SCAN, unlike the real metal; the moments lower that metal by about 40 meV per Y atom), fcc Ir and rhombohedral Bi.", "Our list of phases has no other structure of this formula, so none was compared.", "r²SCAN can give a metal moments that are too large, or that the real one lacks, and can choose the wrong order."], "structure": {"cell": {"a": 4.036, "b": 15.979, "c": 9.439}, "sites": [["Y", "2a", 0, 0, 0], ["Y", "4d", 0, 0.1286, 0.411], ["Y", "4d", 0, 0.3125, 0.6212], ["Y", "4d", 0, 0.3532, 0.2611], ["Ir", "4d", 0, 0.2416, 0.9248], ["Bi", "2a", 0, 0, 0.6652], ["Bi", "2b", 0, 0.5, 0.7543]], "relaxed_in": "r²SCAN", "before_relaxation": {"source": "a calculated one from the Alexandria database", "space_group": "Imm2", "cell": {"a": 3.962, "b": 16.231, "c": 9.566}, "sites": [["Y", "2a", 0, 0, 0], ["Y", "4d", 0, 0.1295, 0.4176], ["Y", "4d", 0, 0.3143, 0.6254], ["Y", "4d", 0, 0.3492, 0.2672], ["Ir", "4d", 0, 0.241, 0.9277], ["Bi", "2a", 0, 0, 0.6669], ["Bi", "2b", 0, 0.5, 0.758]]}}, "values": {"formation_energy_eV_per_atom": -0.792, "energy_above_hull_meV_per_atom": 78, "cohesive_energy_eV_per_atom": 5.12, "band_gap_eV": 0.0, "states_at_fermi_level_per_eV_per_atom": 0.49, "unenhanced_sommerfeld_coefficient_mJ_per_K2_per_mol_of_atoms": 1.17, "density_g_per_cm3": 7.77, "volume_Å3_per_atom": 27.67, "magnetic_order": "ferromagnetic", "kind_of_order_is_decided_in_this_method": true, "net_moment_μB_per_formula_unit": 1.82, "formation_energy_with_spin_orbit_eV_per_atom": -0.779, "band_gap_with_spin_orbit_eV": 0.0, "states_at_fermi_level_with_spin_orbit_per_eV_per_atom": 0.55, "dimensions_of_bonding": 3, "is_polar": true, "nearest_neighbours_Å": {"Y–Ir": 2.87, "Y–Bi": 3.14}, "neighbours": {"Y1": "3 Bi (2 at 3.14 and 1 at 3.16 Å), 10 Y (4 at 3.79, 4 at 3.83 and 2 at 4.04 Å) and 2 Ir at 3.93 Å", "Y2": "2 Ir at 2.90 Å, 3 Bi (1 at 3.16 and 2 at 3.24 Å) and 3 Y (2 at 3.53 and 1 at 3.55 Å)", "Y3": "3 Ir (2 at 2.87 and 1 at 3.08 Å), 1 Bi at 3.25 Å and 8 Y at 3.46 to 3.79 Å", "Y4": "3 Ir (2 at 2.96 and 1 at 3.64 Å), 2 Bi at 3.22 Å and 8 Y at 3.46 to 3.88 Å", "Ir": "8 Y (7 at 2.87 to 3.08 and 1 at 3.64 Å)", "Bi1": "7 Y (3 at 3.16 and 4 at 3.22 Å)", "Bi2": "8 Y (2 at 3.14, 4 at 3.24 and 2 at 3.25 Å)"}, "lowest_mixture_of_other_formulas": [{"formula": "Y5IrBi2", "space_group": "Pnma", "share_of_atoms": 0.727, "formation_energy_eV_per_atom": -0.91, "structure_is_from": "Alexandria"}, {"formula": "Y7Ir3", "space_group": "Pnma", "share_of_atoms": 0.151, "formation_energy_eV_per_atom": -0.713, "structure_is_by_analogy": true}, {"formula": "Y5Ir3", "space_group": "P4/ncc", "share_of_atoms": 0.121, "formation_energy_eV_per_atom": -0.832, "structure_is_from": "the Materials Project"}], "energy_above_that_mixture_meV_per_atom": 78}, "run_times": {"relaxation_and_ground_state": ["The learned potential PET-MAD, first guess at the structure, which DFT may not use (11 atoms): 12 s on 4 vCPUs (AMD EPYC).", "Our DFT code, r²SCAN single point, 2 runs (11 atoms): 23 s (192 k-points, light settings) and 38 s (40 k-points, spin-polarised) on 4 vCPUs (AMD EPYC).", "Our DFT code, r²SCAN single point, 10 runs (spin-polarised): from 16 s (11 atoms, 192 k-points, light settings) to 7.0 min (44 atoms, 144 k-points) on 16 vCPUs (AMD EPYC), summing to 20 min.", "Our DFT code, r²SCAN relaxation (11 atoms, 144 k-points, spin-polarised, 7 steps): 42 s on 16 vCPUs (AMD EPYC).", "Our DFT code, r²SCAN single point, 2 runs (22 atoms, 96 k-points, spin-polarised, light settings): 2.5 to 3.6 min each on 16 vCPUs (AMD EPYC).", "Our DFT code, r²SCAN single point with band energies (11 atoms, 576 k-points, bands at 176 k-points, spin-polarised): 1.9 min on 16 vCPUs (Intel Xeon).", "Our DFT code, r²SCAN single point with density of states (11 atoms, 81 k-points, 648-point k-mesh for the density of states, spin-polarised): 28 s on 16 vCPUs (AMD EPYC).", "Our DFT code, r²SCAN+SOC single point with density of states (11 atoms, 81 k-points, 648-point k-mesh for the density of states): 94 s on 16 vCPUs (AMD EPYC).", "Together these used 8.2 vCPU-hours."]}}